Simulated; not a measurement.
{"series": "the passivants of one bond (at Si6–Si144, one of the stack's own Si–Si bonds) in a stack of SiO₂ on Si(001), by the passivant", "what_changes": "the passivant", "about": "These values are gathered from the members' own records, and the series may have further members that aren't given here. A pair of members is compared in the methods that have both. The methods disagree on it if two put it in opposite orders, each by more than any stated margin, and it's otherwise too close to tell if one is within that margin. Signs are counted likewise. A percentage is null where the mean size is within the margin. Agreement between methods doesn't show that they're right.", "quantities": [{"quantity": "the binding energy against the free atoms or radicals, in eV, with the Fermi level at mid-gap in Si", "methods_and_checks": ["Plane-wave PAW DFT, with waves that fade out about a cutoff of 510 eV and end at 561, the one k-point (¼, ¼, ¼) and 0.01 eV of Gaussian smearing. The meta-GGA r²SCAN and the screened hybrid HSE06 each relaxed all the atoms, at a fixed lattice. The learned potential PET-MAD proposed the forms. Each defect is in its lowest held charge, and a group such as OH is whole unless a note says otherwise. A layer's band edges are calculated apart, in the same functional on a k-mesh, and lined up by the potential at its inner atoms. They are the bulk material's, and lack a thin layer's confinement, though a monolayer's are those of the lone sheet. A crystal's have r²SCAN's shift from spin–orbit coupling, which nothing else has, and a glass's lie in the tails of its bands. Against 10 measured activation energies of H₂'s reaction with dangling bonds and of the H's loss, with zero-point terms, HSE06 was 0.35 eV off on average (16% of their size). That missed our marks, but beat predicting no change between like cases. The others' mean misses were: HISS 0.36 eV (17%), r²SCAN 0.39 eV (18%). At the Si and Ge of a channel, its barriers counted from H₂ in the gas were on average 0.33 eV too low (21%), and its energies to free an H atom 0.48 eV too high (18%). Some of the measured barriers count from H₂ dissolved in the oxide, which could move that first error by 0.1 eV (6%) either way. Those are all in Si, SiGe, SiC or SiO₂, and no other material's, passivant's or step's energy was checked. r²SCAN's anharmonic X–H stretches were on average 2.6% from 12 measured ones, some of them on free surfaces. That failed our check, as it did no better between like cases than predicting no change. Against 10 measured levels of dangling bonds at Si and SiC under SiO₂, HSE06 was 0.58 eV off on average (28% of the gap). That failed our check, as it did no better between like cases than predicting no change. On Si its +1/0 levels were on average 0.31 eV too low (28%), and its 0/−1 levels 0.13 eV too high (12%). On SiC those of a C adatom over a second-layer C, which may not be the measured centre, were 2.01 eV too high (62%). Against 46 measured levels of main-group defects in bulk crystals, placed in the middle of such stacks' channels, HSE06 gave a value for 43, and was 0.13 eV off on average (7% of the gap). That missed our marks, but beat predicting no change between like cases. Against 24 measured levels of transition metals placed likewise, HSE06 was 0.18 eV off on average (13% of the gap). That passed our check. Against 9 measured levels in insulators, which are less surely assigned, HSE06 gave a value for 7, and was 0.54 eV off on average (8% of the insulator's calculated gap), mostly too low. That missed our marks, but beat predicting no change between like cases. Against 36 measured valence offsets at insulators, HSE06 was 0.73 eV off on average (36% of their size), mostly too low. That missed our marks, but beat predicting no change between like cases. HSE06's isotropic hyperfine couplings were a median of 22% from 9 measured ones. That missed our marks, but beat predicting no change between like cases. For SiO₂ on Si(001), the HSE06 barrier for holes from Si into amorphous SiO₂, as a mean over its interfaces, is 0.74 eV (17%) under the median of 4 laboratories' measurements. For SiO₂ on Si(001), the HSE06 barrier for electrons from the valence edge of Si into amorphous SiO₂, as a mean over its interfaces, is 0.49 eV (12%) under the median of 2 laboratories' measurements."], "members": [{"member": "2 F", "HSE06": 8.83, "HISS": 9.0, "r²SCAN": 9.4}, {"member": "2 H", "note": "In HSE06's charge +2 the passivant has left the defect's own atoms, and bonds to O184 and O185. In HSE06's charge +1 the passivant has left the defect's own atoms, and bonds to O184 and O185. In HSE06's charge +1 the named bond is still whole, and another has broken.", "HSE06": 4.03, "HISS": 4.1, "r²SCAN": 4.27}, {"member": "F", "note": "At mid-gap HSE06 has the charge 0 when bare, and +1 with the passivant. In HSE06's charge 0 the passivant has left the defect's own atoms, and bonds to Si9. In HSE06's charge −1 the passivant has left the defect's own atoms, and bonds to Si9.", "HSE06": 3.51, "HISS": 3.67, "r²SCAN": 3.76}, {"member": "H", "note": "At mid-gap HSE06 has the charge 0 when bare, and +1 with the passivant. In HSE06's charge +1 the passivant has left the defect's own atoms, and bonds to Si1 and Si9. In HSE06's charge 0 the passivant has left the defect's own atoms, and bonds to Si9. In HSE06's charge −1 the passivant has left the defect's own atoms, and bonds to Si9. In HSE06's charge +1 and 0 the named bond is still whole, and another has broken.", "HSE06": 1.36, "HISS": 1.43, "r²SCAN": 1.44}, {"member": "H and OH", "HSE06": 5.3, "HISS": 5.41, "r²SCAN": 5.68}, {"member": "N", "note": "At mid-gap HSE06 has the charge 0 when bare, and +1 with the passivant. In HSE06's charge +1 the named bond is still whole, and another has broken. With the passivant: In charge −1 the atoms ended in different forms in HSE06 and r²SCAN, so part of their difference is one of structure. With the passivant: In HSE06's charge −1 the defect's rebonding has left Si38 short of a bond, about 5 Å away and 4.6 Å into the Si from interface 2, Si(001) under SiO₂. A carrier on such an atom counts as staying at the defect, but the place given and the model of the images don't follow it there. ", "HSE06": 5.09, "HISS": 5.1, "r²SCAN": 5.13}, {"member": "NH", "HSE06": 4.5, "HISS": 4.53, "r²SCAN": 4.65}, {"member": "O", "HSE06": 6.76, "HISS": 6.9, "r²SCAN": 7.04}, {"member": "S", "note": "With the passivant: In HSE06 these atoms have left their sites in the clean stack, by up to 2.1 Å: in charge +2 and +1, Si6; in charge 0, O209. The energies and levels of such a charge include that rearrangement.", "HSE06": 2.32, "HISS": 2.21, "r²SCAN": 2.56}], "agreement": {"margin": 0.05, "all methods": {"on_each_member's_sign": {"agree": 9, "disagree": 0}, "on_each_pair's_order": {"agree": 36, "disagree": 0}}, "HISS against HSE06": {"on_each_member's_sign": {"agree": 9, "disagree": 0}, "on_each_pair's_order": {"agree": 36, "disagree": 0}, "mean_difference": 0.0722, "mean_absolute_difference_as_percent_of_the_mean_size": 2.1, "mean_absolute_difference_in_changes_between_members_as_percent_of_their_mean_size": 3.8}, "r²SCAN against HSE06": {"on_each_member's_sign": {"agree": 9, "disagree": 0}, "on_each_pair's_order": {"agree": 36, "disagree": 0}, "mean_difference": 0.248, "mean_absolute_difference_as_percent_of_the_mean_size": 5.3, "mean_absolute_difference_in_changes_between_members_as_percent_of_their_mean_size": 6.9}}}, {"quantity": "the energy that passivation takes up, in eV, with atoms exchanged with their elements and the Fermi level at mid-gap in Si", "methods_and_checks": ["Plane-wave PAW DFT, with waves that fade out about a cutoff of 510 eV and end at 561, the one k-point (¼, ¼, ¼) and 0.01 eV of Gaussian smearing. The meta-GGA r²SCAN and the screened hybrid HSE06 each relaxed all the atoms, at a fixed lattice. The learned potential PET-MAD proposed the forms. Each defect is in its lowest held charge, and a group such as OH is whole unless a note says otherwise. A layer's band edges are calculated apart, in the same functional on a k-mesh, and lined up by the potential at its inner atoms. They are the bulk material's, and lack a thin layer's confinement, though a monolayer's are those of the lone sheet. A crystal's have r²SCAN's shift from spin–orbit coupling, which nothing else has, and a glass's lie in the tails of its bands. Against 10 measured activation energies of H₂'s reaction with dangling bonds and of the H's loss, with zero-point terms, HSE06 was 0.35 eV off on average (16% of their size). That missed our marks, but beat predicting no change between like cases. The others' mean misses were: HISS 0.36 eV (17%), r²SCAN 0.39 eV (18%). At the Si and Ge of a channel, its barriers counted from H₂ in the gas were on average 0.33 eV too low (21%), and its energies to free an H atom 0.48 eV too high (18%). Some of the measured barriers count from H₂ dissolved in the oxide, which could move that first error by 0.1 eV (6%) either way. Those are all in Si, SiGe, SiC or SiO₂, and no other material's, passivant's or step's energy was checked. r²SCAN's anharmonic X–H stretches were on average 2.6% from 12 measured ones, some of them on free surfaces. That failed our check, as it did no better between like cases than predicting no change. Against 10 measured levels of dangling bonds at Si and SiC under SiO₂, HSE06 was 0.58 eV off on average (28% of the gap). That failed our check, as it did no better between like cases than predicting no change. On Si its +1/0 levels were on average 0.31 eV too low (28%), and its 0/−1 levels 0.13 eV too high (12%). On SiC those of a C adatom over a second-layer C, which may not be the measured centre, were 2.01 eV too high (62%). Against 46 measured levels of main-group defects in bulk crystals, placed in the middle of such stacks' channels, HSE06 gave a value for 43, and was 0.13 eV off on average (7% of the gap). That missed our marks, but beat predicting no change between like cases. Against 24 measured levels of transition metals placed likewise, HSE06 was 0.18 eV off on average (13% of the gap). That passed our check. Against 9 measured levels in insulators, which are less surely assigned, HSE06 gave a value for 7, and was 0.54 eV off on average (8% of the insulator's calculated gap), mostly too low. That missed our marks, but beat predicting no change between like cases. Against 36 measured valence offsets at insulators, HSE06 was 0.73 eV off on average (36% of their size), mostly too low. That missed our marks, but beat predicting no change between like cases. HSE06's isotropic hyperfine couplings were a median of 22% from 9 measured ones. That missed our marks, but beat predicting no change between like cases. For SiO₂ on Si(001), the HSE06 barrier for holes from Si into amorphous SiO₂, as a mean over its interfaces, is 0.74 eV (17%) under the median of 4 laboratories' measurements. For SiO₂ on Si(001), the HSE06 barrier for electrons from the valence edge of Si into amorphous SiO₂, as a mean over its interfaces, is 0.49 eV (12%) under the median of 2 laboratories' measurements."], "members": [{"member": "2 F", "HSE06": -7.27, "HISS": -7.7, "r²SCAN": -7.69}, {"member": "2 H", "note": "In HSE06's charge +2 the passivant has left the defect's own atoms, and bonds to O184 and O185. In HSE06's charge +1 the passivant has left the defect's own atoms, and bonds to O184 and O185. In HSE06's charge +1 the named bond is still whole, and another has broken.", "HSE06": 0.5, "HISS": 0.43, "r²SCAN": 0.4}, {"member": "F", "note": "At mid-gap HSE06 has the charge 0 when bare, and +1 with the passivant. In HSE06's charge 0 the passivant has left the defect's own atoms, and bonds to Si9. In HSE06's charge −1 the passivant has left the defect's own atoms, and bonds to Si9.", "HSE06": -2.73, "HISS": -3.02, "r²SCAN": -2.9}, {"member": "H", "note": "At mid-gap HSE06 has the charge 0 when bare, and +1 with the passivant. In HSE06's charge +1 the passivant has left the defect's own atoms, and bonds to Si1 and Si9. In HSE06's charge 0 the passivant has left the defect's own atoms, and bonds to Si9. In HSE06's charge −1 the passivant has left the defect's own atoms, and bonds to Si9. In HSE06's charge +1 and 0 the named bond is still whole, and another has broken.", "HSE06": 0.9, "HISS": 0.83, "r²SCAN": 0.9}, {"member": "H and OH", "HSE06": -2.65, "HISS": -2.91, "r²SCAN": -2.89}, {"member": "N", "note": "At mid-gap HSE06 has the charge 0 when bare, and +1 with the passivant. In HSE06's charge +1 the named bond is still whole, and another has broken. With the passivant: In charge −1 the atoms ended in different forms in HSE06 and r²SCAN, so part of their difference is one of structure. With the passivant: In HSE06's charge −1 the defect's rebonding has left Si38 short of a bond, about 5 Å away and 4.6 Å into the Si from interface 2, Si(001) under SiO₂. A carrier on such an atom counts as staying at the defect, but the place given and the model of the images don't follow it there. ", "HSE06": -0.19, "HISS": -0.41, "r²SCAN": -0.34}, {"member": "NH", "HSE06": -1.03, "HISS": -1.23, "r²SCAN": -1.19}, {"member": "O", "HSE06": -4.05, "HISS": -4.37, "r²SCAN": -4.21}, {"member": "S", "note": "With the passivant: In HSE06 these atoms have left their sites in the clean stack, by up to 2.1 Å: in charge +2 and +1, Si6; in charge 0, O209. The energies and levels of such a charge include that rearrangement.", "HSE06": 0.52, "HISS": 0.48, "r²SCAN": 0.38}], "agreement": {"margin": 0.05, "all methods": {"on_each_member's_sign": {"agree": 9, "disagree": 0}, "on_each_pair's_order": {"agree": 34, "disagree": 0, "too_close_to_tell": 2}}, "HISS against HSE06": {"on_each_member's_sign": {"agree": 9, "disagree": 0}, "on_each_pair's_order": {"agree": 35, "disagree": 0, "too_close_to_tell": 1}, "mean_difference": -0.211, "mean_absolute_difference_as_percent_of_the_mean_size": 9.6, "mean_absolute_difference_in_changes_between_members_as_percent_of_their_mean_size": 5.1}, "r²SCAN against HSE06": {"on_each_member's_sign": {"agree": 9, "disagree": 0}, "on_each_pair's_order": {"agree": 34, "disagree": 0, "too_close_to_tell": 2}, "mean_difference": -0.171, "mean_absolute_difference_as_percent_of_the_mean_size": 7.8, "mean_absolute_difference_in_changes_between_members_as_percent_of_their_mean_size": 3.9}}}, {"quantity": "the level +2/+1 with the passivant, in eV over the valence edge of Si", "methods_and_checks": ["Plane-wave PAW DFT, with waves that fade out about a cutoff of 510 eV and end at 561, the one k-point (¼, ¼, ¼) and 0.01 eV of Gaussian smearing. The meta-GGA r²SCAN and the screened hybrid HSE06 each relaxed all the atoms, at a fixed lattice. The learned potential PET-MAD proposed the forms. Each defect is in its lowest held charge, and a group such as OH is whole unless a note says otherwise. A layer's band edges are calculated apart, in the same functional on a k-mesh, and lined up by the potential at its inner atoms. They are the bulk material's, and lack a thin layer's confinement, though a monolayer's are those of the lone sheet. A crystal's have r²SCAN's shift from spin–orbit coupling, which nothing else has, and a glass's lie in the tails of its bands. Against 10 measured activation energies of H₂'s reaction with dangling bonds and of the H's loss, with zero-point terms, HSE06 was 0.35 eV off on average (16% of their size). That missed our marks, but beat predicting no change between like cases. The others' mean misses were: HISS 0.36 eV (17%), r²SCAN 0.39 eV (18%). At the Si and Ge of a channel, its barriers counted from H₂ in the gas were on average 0.33 eV too low (21%), and its energies to free an H atom 0.48 eV too high (18%). Some of the measured barriers count from H₂ dissolved in the oxide, which could move that first error by 0.1 eV (6%) either way. Those are all in Si, SiGe, SiC or SiO₂, and no other material's, passivant's or step's energy was checked. r²SCAN's anharmonic X–H stretches were on average 2.6% from 12 measured ones, some of them on free surfaces. That failed our check, as it did no better between like cases than predicting no change. Against 10 measured levels of dangling bonds at Si and SiC under SiO₂, HSE06 was 0.58 eV off on average (28% of the gap). That failed our check, as it did no better between like cases than predicting no change. On Si its +1/0 levels were on average 0.31 eV too low (28%), and its 0/−1 levels 0.13 eV too high (12%). On SiC those of a C adatom over a second-layer C, which may not be the measured centre, were 2.01 eV too high (62%). Against 46 measured levels of main-group defects in bulk crystals, placed in the middle of such stacks' channels, HSE06 gave a value for 43, and was 0.13 eV off on average (7% of the gap). That missed our marks, but beat predicting no change between like cases. Against 24 measured levels of transition metals placed likewise, HSE06 was 0.18 eV off on average (13% of the gap). That passed our check. Against 9 measured levels in insulators, which are less surely assigned, HSE06 gave a value for 7, and was 0.54 eV off on average (8% of the insulator's calculated gap), mostly too low. That missed our marks, but beat predicting no change between like cases. Against 36 measured valence offsets at insulators, HSE06 was 0.73 eV off on average (36% of their size), mostly too low. That missed our marks, but beat predicting no change between like cases. HSE06's isotropic hyperfine couplings were a median of 22% from 9 measured ones. That missed our marks, but beat predicting no change between like cases. For SiO₂ on Si(001), the HSE06 barrier for holes from Si into amorphous SiO₂, as a mean over its interfaces, is 0.74 eV (17%) under the median of 4 laboratories' measurements. For SiO₂ on Si(001), the HSE06 barrier for electrons from the valence edge of Si into amorphous SiO₂, as a mean over its interfaces, is 0.49 eV (12%) under the median of 2 laboratories' measurements."], "members": [{"member": "2 H", "note": "In HSE06 these two charges are never the lowest together. In HSE06's charge +2 the passivant has left the defect's own atoms, and bonds to O184 and O185. In HSE06's charge +1 the passivant has left the defect's own atoms, and bonds to O184 and O185. In HSE06's charge +1 the named bond is still whole, and another has broken.", "HSE06": 0.02, "HISS": 0.15, "TASK": -0.38, "r²SCAN": -0.29}, {"member": "NH", "note": "In HSE06 these two charges are never the lowest together.", "HSE06": -0.16, "HISS": -0.05, "TASK": -0.35}, {"member": "S", "note": "In HSE06 these two charges are never the lowest together. With the passivant: In HSE06 these atoms have left their sites in the clean stack, by up to 2.1 Å: in charge +2 and +1, Si6; in charge 0, O209. The energies and levels of such a charge include that rearrangement.", "HSE06": 0.14, "HISS": 0.15, "TASK": -0.45, "r²SCAN": -0.18}]}, {"quantity": "the level +2/0 with the passivant, in eV over the valence edge of Si", "methods_and_checks": ["Plane-wave PAW DFT, with waves that fade out about a cutoff of 510 eV and end at 561, the one k-point (¼, ¼, ¼) and 0.01 eV of Gaussian smearing. The meta-GGA r²SCAN and the screened hybrid HSE06 each relaxed all the atoms, at a fixed lattice. The learned potential PET-MAD proposed the forms. Each defect is in its lowest held charge, and a group such as OH is whole unless a note says otherwise. A layer's band edges are calculated apart, in the same functional on a k-mesh, and lined up by the potential at its inner atoms. They are the bulk material's, and lack a thin layer's confinement, though a monolayer's are those of the lone sheet. A crystal's have r²SCAN's shift from spin–orbit coupling, which nothing else has, and a glass's lie in the tails of its bands. Against 10 measured activation energies of H₂'s reaction with dangling bonds and of the H's loss, with zero-point terms, HSE06 was 0.35 eV off on average (16% of their size). That missed our marks, but beat predicting no change between like cases. The others' mean misses were: HISS 0.36 eV (17%), r²SCAN 0.39 eV (18%). At the Si and Ge of a channel, its barriers counted from H₂ in the gas were on average 0.33 eV too low (21%), and its energies to free an H atom 0.48 eV too high (18%). Some of the measured barriers count from H₂ dissolved in the oxide, which could move that first error by 0.1 eV (6%) either way. Those are all in Si, SiGe, SiC or SiO₂, and no other material's, passivant's or step's energy was checked. r²SCAN's anharmonic X–H stretches were on average 2.6% from 12 measured ones, some of them on free surfaces. That failed our check, as it did no better between like cases than predicting no change. Against 10 measured levels of dangling bonds at Si and SiC under SiO₂, HSE06 was 0.58 eV off on average (28% of the gap). That failed our check, as it did no better between like cases than predicting no change. On Si its +1/0 levels were on average 0.31 eV too low (28%), and its 0/−1 levels 0.13 eV too high (12%). On SiC those of a C adatom over a second-layer C, which may not be the measured centre, were 2.01 eV too high (62%). Against 46 measured levels of main-group defects in bulk crystals, placed in the middle of such stacks' channels, HSE06 gave a value for 43, and was 0.13 eV off on average (7% of the gap). That missed our marks, but beat predicting no change between like cases. Against 24 measured levels of transition metals placed likewise, HSE06 was 0.18 eV off on average (13% of the gap). That passed our check. Against 9 measured levels in insulators, which are less surely assigned, HSE06 gave a value for 7, and was 0.54 eV off on average (8% of the insulator's calculated gap), mostly too low. That missed our marks, but beat predicting no change between like cases. Against 36 measured valence offsets at insulators, HSE06 was 0.73 eV off on average (36% of their size), mostly too low. That missed our marks, but beat predicting no change between like cases. HSE06's isotropic hyperfine couplings were a median of 22% from 9 measured ones. That missed our marks, but beat predicting no change between like cases. For SiO₂ on Si(001), the HSE06 barrier for holes from Si into amorphous SiO₂, as a mean over its interfaces, is 0.74 eV (17%) under the median of 4 laboratories' measurements. For SiO₂ on Si(001), the HSE06 barrier for electrons from the valence edge of Si into amorphous SiO₂, as a mean over its interfaces, is 0.49 eV (12%) under the median of 2 laboratories' measurements."], "members": [{"member": "2 H", "note": "In HSE06's charge +2 the passivant has left the defect's own atoms, and bonds to O184 and O185. In HSE06's charge +1 the passivant has left the defect's own atoms, and bonds to O184 and O185. In HSE06's charge +1 the named bond is still whole, and another has broken.", "HSE06": -0.54, "HISS": -0.45, "TASK": -1.26, "r²SCAN": -0.9}, {"member": "NH", "HSE06": -0.65, "HISS": -0.57, "TASK": -1.09, "r²SCAN": -0.82}, {"member": "S", "note": "With the passivant: In HSE06 these atoms have left their sites in the clean stack, by up to 2.1 Å: in charge +2 and +1, Si6; in charge 0, O209. The energies and levels of such a charge include that rearrangement.", "HISS": -0.16, "TASK": -0.79, "r²SCAN": -0.51}]}, {"quantity": "the level +1/0 with the passivant, in eV over the valence edge of Si", "methods_and_checks": ["Plane-wave PAW DFT, with waves that fade out about a cutoff of 510 eV and end at 561, the one k-point (¼, ¼, ¼) and 0.01 eV of Gaussian smearing. The meta-GGA r²SCAN and the screened hybrid HSE06 each relaxed all the atoms, at a fixed lattice. The learned potential PET-MAD proposed the forms. Each defect is in its lowest held charge, and a group such as OH is whole unless a note says otherwise. A layer's band edges are calculated apart, in the same functional on a k-mesh, and lined up by the potential at its inner atoms. They are the bulk material's, and lack a thin layer's confinement, though a monolayer's are those of the lone sheet. A crystal's have r²SCAN's shift from spin–orbit coupling, which nothing else has, and a glass's lie in the tails of its bands. Against 10 measured activation energies of H₂'s reaction with dangling bonds and of the H's loss, with zero-point terms, HSE06 was 0.35 eV off on average (16% of their size). That missed our marks, but beat predicting no change between like cases. The others' mean misses were: HISS 0.36 eV (17%), r²SCAN 0.39 eV (18%). At the Si and Ge of a channel, its barriers counted from H₂ in the gas were on average 0.33 eV too low (21%), and its energies to free an H atom 0.48 eV too high (18%). Some of the measured barriers count from H₂ dissolved in the oxide, which could move that first error by 0.1 eV (6%) either way. Those are all in Si, SiGe, SiC or SiO₂, and no other material's, passivant's or step's energy was checked. r²SCAN's anharmonic X–H stretches were on average 2.6% from 12 measured ones, some of them on free surfaces. That failed our check, as it did no better between like cases than predicting no change. Against 10 measured levels of dangling bonds at Si and SiC under SiO₂, HSE06 was 0.58 eV off on average (28% of the gap). That failed our check, as it did no better between like cases than predicting no change. On Si its +1/0 levels were on average 0.31 eV too low (28%), and its 0/−1 levels 0.13 eV too high (12%). On SiC those of a C adatom over a second-layer C, which may not be the measured centre, were 2.01 eV too high (62%). Against 46 measured levels of main-group defects in bulk crystals, placed in the middle of such stacks' channels, HSE06 gave a value for 43, and was 0.13 eV off on average (7% of the gap). That missed our marks, but beat predicting no change between like cases. Against 24 measured levels of transition metals placed likewise, HSE06 was 0.18 eV off on average (13% of the gap). That passed our check. Against 9 measured levels in insulators, which are less surely assigned, HSE06 gave a value for 7, and was 0.54 eV off on average (8% of the insulator's calculated gap), mostly too low. That missed our marks, but beat predicting no change between like cases. Against 36 measured valence offsets at insulators, HSE06 was 0.73 eV off on average (36% of their size), mostly too low. That missed our marks, but beat predicting no change between like cases. HSE06's isotropic hyperfine couplings were a median of 22% from 9 measured ones. That missed our marks, but beat predicting no change between like cases. For SiO₂ on Si(001), the HSE06 barrier for holes from Si into amorphous SiO₂, as a mean over its interfaces, is 0.74 eV (17%) under the median of 4 laboratories' measurements. For SiO₂ on Si(001), the HSE06 barrier for electrons from the valence edge of Si into amorphous SiO₂, as a mean over its interfaces, is 0.49 eV (12%) under the median of 2 laboratories' measurements."], "members": [{"member": "2 H", "note": "In HSE06 these two charges are never the lowest together. In HSE06's charge +2 the passivant has left the defect's own atoms, and bonds to O184 and O185. In HSE06's charge +1 the passivant has left the defect's own atoms, and bonds to O184 and O185. In HSE06's charge +1 the named bond is still whole, and another has broken.", "HSE06": -1.1, "HISS": -1.06, "TASK": -2.14, "r²SCAN": -1.5}, {"member": "F", "note": "In HSE06 these two charges are never the lowest together. In HSE06's charge 0 the passivant has left the defect's own atoms, and bonds to Si9. In HSE06's charge −1 the passivant has left the defect's own atoms, and bonds to Si9.", "HSE06": 0.79, "HISS": 1.07, "TASK": 0.67, "r²SCAN": 0.4}, {"member": "H", "note": "In HSE06 these two charges are never the lowest together. In HSE06's charge +1 the passivant has left the defect's own atoms, and bonds to Si1 and Si9. In HSE06's charge 0 the passivant has left the defect's own atoms, and bonds to Si9. In HSE06's charge −1 the passivant has left the defect's own atoms, and bonds to Si9. In HSE06's charge +1 and 0 the named bond is still whole, and another has broken.", "HSE06": 0.82, "HISS": 0.93, "TASK": 0.54, "r²SCAN": 0.53}, {"member": "N", "note": "In HSE06's charge +1 the named bond is still whole, and another has broken. With the passivant: In charge −1 the atoms ended in different forms in HSE06 and r²SCAN, so part of their difference is one of structure. With the passivant: In HSE06's charge −1 the defect's rebonding has left Si38 short of a bond, about 5 Å away and 4.6 Å into the Si from interface 2, Si(001) under SiO₂. A carrier on such an atom counts as staying at the defect, but the place given and the model of the images don't follow it there. ", "HSE06": 0.63, "HISS": 0.9, "TASK": 0.29, "r²SCAN": 0.33}, {"member": "NH", "note": "In HSE06 these two charges are never the lowest together.", "HSE06": -1.14, "HISS": -1.09, "TASK": -1.83, "r²SCAN": -1.37}, {"member": "S", "note": "In HSE06 these two charges are never the lowest together. With the passivant: In HSE06 these atoms have left their sites in the clean stack, by up to 2.1 Å: in charge +2 and +1, Si6; in charge 0, O209. The energies and levels of such a charge include that rearrangement.", "HSE06": -0.66, "HISS": -0.48, "TASK": -1.14, "r²SCAN": -0.84}], "agreement": {"margin": 0.05, "HISS against HSE06": {"on_each_member's_sign": {"agree": 6, "disagree": 0}, "on_each_pair's_order": {"agree": 12, "disagree": 0, "too_close_to_tell": 3}, "mean_difference": 0.155, "mean_absolute_difference_as_percent_of_the_mean_size": 18.1, "mean_absolute_difference_in_changes_between_members_as_percent_of_their_mean_size": 11.5}, "TASK against HSE06": {"on_each_member's_sign": {"agree": 6, "disagree": 0}, "on_each_pair's_order": {"agree": 13, "disagree": 0, "too_close_to_tell": 2}, "mean_difference": -0.492, "mean_absolute_difference_as_percent_of_the_mean_size": 57.4, "mean_absolute_difference_in_changes_between_members_as_percent_of_their_mean_size": 35.6}, "r²SCAN against HSE06": {"on_each_member's_sign": {"agree": 6, "disagree": 0}, "on_each_pair's_order": {"agree": 13, "disagree": 0, "too_close_to_tell": 2}, "mean_difference": -0.298, "mean_absolute_difference_as_percent_of_the_mean_size": 34.8, "mean_absolute_difference_in_changes_between_members_as_percent_of_their_mean_size": 9.5}}}, {"quantity": "the level +1/−1 with the passivant, in eV over the valence edge of Si", "methods_and_checks": ["Plane-wave PAW DFT, with waves that fade out about a cutoff of 510 eV and end at 561, the one k-point (¼, ¼, ¼) and 0.01 eV of Gaussian smearing. The meta-GGA r²SCAN and the screened hybrid HSE06 each relaxed all the atoms, at a fixed lattice. The learned potential PET-MAD proposed the forms. Each defect is in its lowest held charge, and a group such as OH is whole unless a note says otherwise. A layer's band edges are calculated apart, in the same functional on a k-mesh, and lined up by the potential at its inner atoms. They are the bulk material's, and lack a thin layer's confinement, though a monolayer's are those of the lone sheet. A crystal's have r²SCAN's shift from spin–orbit coupling, which nothing else has, and a glass's lie in the tails of its bands. Against 10 measured activation energies of H₂'s reaction with dangling bonds and of the H's loss, with zero-point terms, HSE06 was 0.35 eV off on average (16% of their size). That missed our marks, but beat predicting no change between like cases. The others' mean misses were: HISS 0.36 eV (17%), r²SCAN 0.39 eV (18%). At the Si and Ge of a channel, its barriers counted from H₂ in the gas were on average 0.33 eV too low (21%), and its energies to free an H atom 0.48 eV too high (18%). Some of the measured barriers count from H₂ dissolved in the oxide, which could move that first error by 0.1 eV (6%) either way. Those are all in Si, SiGe, SiC or SiO₂, and no other material's, passivant's or step's energy was checked. r²SCAN's anharmonic X–H stretches were on average 2.6% from 12 measured ones, some of them on free surfaces. That failed our check, as it did no better between like cases than predicting no change. Against 10 measured levels of dangling bonds at Si and SiC under SiO₂, HSE06 was 0.58 eV off on average (28% of the gap). That failed our check, as it did no better between like cases than predicting no change. On Si its +1/0 levels were on average 0.31 eV too low (28%), and its 0/−1 levels 0.13 eV too high (12%). On SiC those of a C adatom over a second-layer C, which may not be the measured centre, were 2.01 eV too high (62%). Against 46 measured levels of main-group defects in bulk crystals, placed in the middle of such stacks' channels, HSE06 gave a value for 43, and was 0.13 eV off on average (7% of the gap). That missed our marks, but beat predicting no change between like cases. Against 24 measured levels of transition metals placed likewise, HSE06 was 0.18 eV off on average (13% of the gap). That passed our check. Against 9 measured levels in insulators, which are less surely assigned, HSE06 gave a value for 7, and was 0.54 eV off on average (8% of the insulator's calculated gap), mostly too low. That missed our marks, but beat predicting no change between like cases. Against 36 measured valence offsets at insulators, HSE06 was 0.73 eV off on average (36% of their size), mostly too low. That missed our marks, but beat predicting no change between like cases. HSE06's isotropic hyperfine couplings were a median of 22% from 9 measured ones. That missed our marks, but beat predicting no change between like cases. For SiO₂ on Si(001), the HSE06 barrier for holes from Si into amorphous SiO₂, as a mean over its interfaces, is 0.74 eV (17%) under the median of 4 laboratories' measurements. For SiO₂ on Si(001), the HSE06 barrier for electrons from the valence edge of Si into amorphous SiO₂, as a mean over its interfaces, is 0.49 eV (12%) under the median of 2 laboratories' measurements."], "members": [{"member": "F", "note": "In HSE06's charge 0 the passivant has left the defect's own atoms, and bonds to Si9. In HSE06's charge −1 the passivant has left the defect's own atoms, and bonds to Si9.", "HSE06": 0.63, "HISS": 0.89, "TASK": 0.43, "r²SCAN": 0.33}, {"member": "H", "note": "In HSE06's charge +1 the passivant has left the defect's own atoms, and bonds to Si1 and Si9. In HSE06's charge 0 the passivant has left the defect's own atoms, and bonds to Si9. In HSE06's charge −1 the passivant has left the defect's own atoms, and bonds to Si9. In HSE06's charge +1 and 0 the named bond is still whole, and another has broken.", "HSE06": 0.81, "HISS": 1.07, "TASK": 0.56, "r²SCAN": 0.54}], "agreement": {"margin": 0.05, "HISS against HSE06": {"on_each_member's_sign": {"agree": 2, "disagree": 0}, "on_each_pair's_order": {"agree": 1, "disagree": 0}, "mean_absolute_difference_as_percent_of_the_mean_size": 36.1, "mean_absolute_difference_in_changes_between_members_as_percent_of_their_mean_size": 0.0}, "TASK against HSE06": {"on_each_member's_sign": {"agree": 2, "disagree": 0}, "on_each_pair's_order": {"agree": 1, "disagree": 0}, "mean_difference": -0.225, "mean_absolute_difference_as_percent_of_the_mean_size": 31.2, "mean_absolute_difference_in_changes_between_members_as_percent_of_their_mean_size": 27.8}, "r²SCAN against HSE06": {"on_each_member's_sign": {"agree": 2, "disagree": 0}, "on_each_pair's_order": {"agree": 1, "disagree": 0}, "mean_difference": -0.285, "mean_absolute_difference_as_percent_of_the_mean_size": 39.6, "mean_absolute_difference_in_changes_between_members_as_percent_of_their_mean_size": 16.7}}}, {"quantity": "the level 0/−1 with the passivant, in eV over the valence edge of Si", "methods_and_checks": ["Plane-wave PAW DFT, with waves that fade out about a cutoff of 510 eV and end at 561, the one k-point (¼, ¼, ¼) and 0.01 eV of Gaussian smearing. The meta-GGA r²SCAN and the screened hybrid HSE06 each relaxed all the atoms, at a fixed lattice. The learned potential PET-MAD proposed the forms. Each defect is in its lowest held charge, and a group such as OH is whole unless a note says otherwise. A layer's band edges are calculated apart, in the same functional on a k-mesh, and lined up by the potential at its inner atoms. They are the bulk material's, and lack a thin layer's confinement, though a monolayer's are those of the lone sheet. A crystal's have r²SCAN's shift from spin–orbit coupling, which nothing else has, and a glass's lie in the tails of its bands. Against 10 measured activation energies of H₂'s reaction with dangling bonds and of the H's loss, with zero-point terms, HSE06 was 0.35 eV off on average (16% of their size). That missed our marks, but beat predicting no change between like cases. The others' mean misses were: HISS 0.36 eV (17%), r²SCAN 0.39 eV (18%). At the Si and Ge of a channel, its barriers counted from H₂ in the gas were on average 0.33 eV too low (21%), and its energies to free an H atom 0.48 eV too high (18%). Some of the measured barriers count from H₂ dissolved in the oxide, which could move that first error by 0.1 eV (6%) either way. Those are all in Si, SiGe, SiC or SiO₂, and no other material's, passivant's or step's energy was checked. r²SCAN's anharmonic X–H stretches were on average 2.6% from 12 measured ones, some of them on free surfaces. That failed our check, as it did no better between like cases than predicting no change. Against 10 measured levels of dangling bonds at Si and SiC under SiO₂, HSE06 was 0.58 eV off on average (28% of the gap). That failed our check, as it did no better between like cases than predicting no change. On Si its +1/0 levels were on average 0.31 eV too low (28%), and its 0/−1 levels 0.13 eV too high (12%). On SiC those of a C adatom over a second-layer C, which may not be the measured centre, were 2.01 eV too high (62%). Against 46 measured levels of main-group defects in bulk crystals, placed in the middle of such stacks' channels, HSE06 gave a value for 43, and was 0.13 eV off on average (7% of the gap). That missed our marks, but beat predicting no change between like cases. Against 24 measured levels of transition metals placed likewise, HSE06 was 0.18 eV off on average (13% of the gap). That passed our check. Against 9 measured levels in insulators, which are less surely assigned, HSE06 gave a value for 7, and was 0.54 eV off on average (8% of the insulator's calculated gap), mostly too low. That missed our marks, but beat predicting no change between like cases. Against 36 measured valence offsets at insulators, HSE06 was 0.73 eV off on average (36% of their size), mostly too low. That missed our marks, but beat predicting no change between like cases. HSE06's isotropic hyperfine couplings were a median of 22% from 9 measured ones. That missed our marks, but beat predicting no change between like cases. For SiO₂ on Si(001), the HSE06 barrier for holes from Si into amorphous SiO₂, as a mean over its interfaces, is 0.74 eV (17%) under the median of 4 laboratories' measurements. For SiO₂ on Si(001), the HSE06 barrier for electrons from the valence edge of Si into amorphous SiO₂, as a mean over its interfaces, is 0.49 eV (12%) under the median of 2 laboratories' measurements."], "members": [{"member": "F", "note": "In HSE06 these two charges are never the lowest together. In HSE06's charge 0 the passivant has left the defect's own atoms, and bonds to Si9. In HSE06's charge −1 the passivant has left the defect's own atoms, and bonds to Si9.", "HSE06": 0.47, "HISS": 0.71, "TASK": 0.19, "r²SCAN": 0.25}, {"member": "H", "note": "In HSE06 these two charges are never the lowest together. In HSE06's charge +1 the passivant has left the defect's own atoms, and bonds to Si1 and Si9. In HSE06's charge 0 the passivant has left the defect's own atoms, and bonds to Si9. In HSE06's charge −1 the passivant has left the defect's own atoms, and bonds to Si9. In HSE06's charge +1 and 0 the named bond is still whole, and another has broken.", "HSE06": 0.8, "HISS": 1.22, "TASK": 0.58, "r²SCAN": 0.56}, {"member": "N", "note": "In HSE06's charge +1 the named bond is still whole, and another has broken. With the passivant: In charge −1 the atoms ended in different forms in HSE06 and r²SCAN, so part of their difference is one of structure. With the passivant: In HSE06's charge −1 the defect's rebonding has left Si38 short of a bond, about 5 Å away and 4.6 Å into the Si from interface 2, Si(001) under SiO₂. A carrier on such an atom counts as staying at the defect, but the place given and the model of the images don't follow it there. ", "HSE06": 1.03, "HISS": 1.36, "TASK": 0.89, "r²SCAN": 0.79}], "agreement": {"margin": 0.05, "HISS against HSE06": {"on_each_member's_sign": {"agree": 3, "disagree": 0}, "on_each_pair's_order": {"agree": 3, "disagree": 0}, "mean_difference": 0.33, "mean_absolute_difference_as_percent_of_the_mean_size": 43.0, "mean_absolute_difference_in_changes_between_members_as_percent_of_their_mean_size": 32.1}, "TASK against HSE06": {"on_each_member's_sign": {"agree": 3, "disagree": 0}, "on_each_pair's_order": {"agree": 3, "disagree": 0}, "mean_difference": -0.213, "mean_absolute_difference_as_percent_of_the_mean_size": 27.8, "mean_absolute_difference_in_changes_between_members_as_percent_of_their_mean_size": 25.0}, "r²SCAN against HSE06": {"on_each_member's_sign": {"agree": 3, "disagree": 0}, "on_each_pair's_order": {"agree": 3, "disagree": 0}, "mean_difference": -0.233, "mean_absolute_difference_as_percent_of_the_mean_size": 30.4, "mean_absolute_difference_in_changes_between_members_as_percent_of_their_mean_size": 3.6}}}]}